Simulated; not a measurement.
{"material": "V₃B₂ on AlN(000-1)", "family": "contacts to nitride semiconductors", "design": {"semiconductor": "AlN", "face": "(000-1)", "contact": "V3B2"}, "name": "V₃B₂ on AlN(000-1)", "semiconductor": "AlN", "semiconductor_face": "(000-1)", "contact": "V3B2", "contact_structure": "relaxed from COD 1510850", "contact_space_group": "P4/mbm", "spin": "none, so any magnetic order is left out", "terminating_element": null, "segregated_element": null, "method": "Periodic cells of alternating semiconductor and contact, each with two interfaces and its own orientation of the contact, which takes the strain. The learned potential PET-MAD chose each cell's endings and arrangement. Our DFT code then relaxed all but the semiconductor's middle in r²SCAN (PAW, 480 eV). A barrier joins r²SCAN's Fermi level to the bulk's HSE06 band edges through the electrostatic potential in that middle, with spin–orbit coupling in the valence edge. It is the named face's, and the interface energy is the mean of that face's and the opposite one's. The interface energy is against the bulk semiconductor and the strained contact, whose strain energy is the learned potential's, at the chemical potentials given, which are in the middle of any range that is left free, and against the pure element for any added atoms. That with no reservoir has each cell at the potentials that favour it least, of those that the two crystals allow. A relaxation has settled once its forces are under 0.12 eV/Å and the next step promises under 0.03 eV, or once they are under 0.35 eV/Å and two steps have gained under 0.03 eV.", "check_against_measurements": {"summary": "This method failed its comparison with measurements on such contacts. Against published electron barriers of 13 contacts on GaN and AlN, it was 1.16 eV off (root mean square), though studies of n-type and p-type layers differ by more than that among themselves. Within one study, the difference between two contacts was 1.00 eV off, which is worse than the 0.42 eV of predicting none. AlGaN₂, BN, most compounds and interface energies are unchecked. That comparison came before the search was made to favour stoichiometric faces, and a rerun of most of its cases was still worse than predicting none. The calculated gaps of GaN and AlN are 3.15 and 5.61 eV, against a measured 3.43 (Liu et al., MRS Proceedings) and 6.02 (Physical Review B 82, 075208, 2010). So these values are this method's, and aren't known to be a real contact's.", "properties": {}}, "notes": ["with one cell, the barrier is that of the arrangement found, and another search could give a different one", "on this polar face the barrier is rough, as the potential's slope in the semiconductor's middle is followed in a straight line to the face", "every interface is clean and at 0 K; the search lets the outer 3 to 4 Å of each crystal mix, which for a reactive metal can take up most or all of the contact, as that may be only 11 Å thick", "the search is short and can miss the lowest arrangement, and the barriers have no image lowering or band bending", "the k-mesh is shifted to leave out the zone's centre, so states at a band's very edge aren't sampled; a negative barrier means that the Fermi level lies in the band, and its size is rough", "VASP supplied the band edges' small steps from the k-mesh to the true extrema, and the spin–orbit shift", "in choosing the cells, any more or less N than a stoichiometric face has was priced at whichever end of the semiconductor's range of chemical potentials favours it least", "the search could add or remove outer atoms, so the element that meets the contact needn't be the one that usually ends this face"], "electron_barrier_eV": 2.44, "hole_barrier_eV": 3.17, "hse06_band_gap_eV": 5.61, "interface_energy_J_per_m2": 2.98, "interface_energy_with_no_reservoir_J_per_m2": 3.06, "values_are": "means over the cells", "cells_without_a_result": 0, "barrier_standard_error_eV": 0.27, "barrier_standard_error_is": "from the 0.27 eV by which such a contact's cells usually scatter", "chemical_potentials_against_the_elements_eV": {"Al": -1.63, "N": -1.63, "V": -0.66, "B": -0.99}, "cells": [{"contact_face": "(100)", "contact_strains_percent": [3.3, -5.6], "area_angstrom2": 33.4, "formula": "Al36B17N36V26", "electron_barrier_eV": 2.44, "hole_barrier_eV": 3.17, "interface_energy_J_per_m2": 2.98, "rough_electron_barrier_at_the_opposite_face_eV": 2.26, "k_mesh": [6, 6, 1], "largest_force_eV_per_angstrom": 0.023, "relaxation_settled": true, "thickest_mixed_layer_angstrom": 0.0, "contact_atoms": 43, "contact_atoms_over_3.6_angstrom_from_the_semiconductors": 26, "structure_from_the_learned_potential": {"lattice_angstrom": [[6.212, 0.0, 0.0], [3.106, 5.38, 0.0], [-3.107, -2.409, 35.202]], "species": ["B", "B", "V", "V", "V", "V", "B", "B", "V", "V", "B", "B", "V", "V", "B", "Al", "Al", "Al", "Al", "N", "N", "N", "N", "Al", "Al", "Al", "Al", "N", "N", "N", "N", "Al", "Al", "Al", "Al", "N", "N", "N", "N", "Al", "Al", "Al", "Al", "N", "N", "N", "N", "Al", "Al", "Al", "Al", "N", "N", "N", "N", "Al", "Al", "Al", "Al", "N", "N", "N", "N", "Al", "Al", "Al", "Al", "N", "N", "N", "N", "Al", "Al", "Al", "Al", "N", "N", "N", "N", "Al", "Al", "Al", "Al", "N", "N", "N", "N", "V", "V", "V", "V", "B", "B", "V", "V", "B", "B", "V", "V", "V", "V", "B", "B", "V", "V", "B", "B", "V", "V", "V", "V", "B", "B", "V", "V"], "cartesian_positions_angstrom": [[3.108, 3.337, -15.288], [6.214, 3.337, -15.287], [1.556, 1.788, -14.965], [4.662, 1.776, -14.964], [4.661, 4.496, -14.207], [7.767, 4.444, -14.073], [6.22, 0.686, -13.777], [3.103, 0.685, -13.776], [3.135, 2.741, -12.966], [6.188, 2.74, -12.965], [3.175, 4.865, -12.502], [6.146, 4.865, -12.5], [1.555, 0.985, -12.199], [4.662, 0.93, -12.197], [4.659, 4.083, -12.128], [7.768, 2.74, -10.268], [3.124, 5.293, -10.255], [6.196, 5.293, -10.256], [4.662, 2.77, -10.236], [4.66, 0.892, -9.796], [1.554, 0.892, -9.758], [3.09, 3.571, -9.579], [6.233, 3.571, -9.579], [4.659, 0.902, -7.781], [1.553, 0.904, -7.772], [3.1, 3.579, -7.698], [6.22, 3.579, -7.698], [6.21, 0.014, -7.2], [3.108, 0.014, -7.2], [4.66, 2.675, -7.17], [1.554, 2.672, -7.151], [0.0, 0.007, -5.268], [7.766, 2.682, -5.249], [6.213, 5.386, -5.268], [4.66, 2.683, -5.256], [4.659, 0.893, -4.688], [6.211, 3.59, -4.696], [1.553, 0.891, -4.687], [3.107, 3.59, -4.696], [4.659, 0.897, -2.781], [6.212, 3.586, -2.781], [1.553, 0.897, -2.781], [3.106, 3.586, -2.781], [0.0, 0.0, -2.193], [7.765, 2.69, -2.193], [6.212, 5.38, -2.193], [4.659, 2.69, -2.193], [0.0, 0.0, -0.294], [7.765, 2.69, -0.294], [6.212, 5.38, -0.294], [4.659, 2.69, -0.294], [4.659, 0.897, 0.294], [6.212, 3.586, 0.294], [1.553, 0.897, 0.294], [3.106, 3.586, 0.294], [4.659, 0.897, 2.193], [6.212, 3.586, 2.193], [1.553, 0.897, 2.193], [3.106, 3.586, 2.193], [0.0, 0.0, 2.781], [7.765, 2.69, 2.781], [6.212, 5.38, 2.781], [4.659, 2.69, 2.781], [0.001, -0.003, 4.669], [7.766, 2.693, 4.673], [6.213, 5.377, 4.669], [4.66, 2.693, 4.673], [4.659, 0.896, 5.27], [6.212, 3.586, 5.296], [1.553, 0.896, 5.27], [3.106, 3.586, 5.296], [1.553, 0.898, 7.144], [4.659, 0.898, 7.144], [3.106, 3.587, 7.188], [6.212, 3.587, 7.188], [6.212, 0.018, 7.772], [3.106, 0.018, 7.772], [1.553, 2.673, 7.793], [4.659, 2.673, 7.793], [6.213, 0.037, 9.645], [3.107, 0.037, 9.645], [1.553, 2.609, 9.664], [4.659, 2.609, 9.664], [3.106, 3.624, 10.231], [6.211, 3.624, 10.231], [1.554, 0.844, 10.368], [4.659, 0.844, 10.368], [7.768, 4.2, 11.71], [4.662, 4.2, 11.71], [4.661, 1.195, 12.486], [1.555, 1.195, 12.486], [3.109, 5.112, 12.958], [6.215, 5.112, 12.958], [3.108, 3.014, 13.42], [6.214, 3.014, 13.421], [3.107, 0.956, 14.149], [6.213, 0.956, 14.149], [4.66, 4.745, 14.527], [7.766, 4.745, 14.527], [4.66, 2.056, 15.359], [1.554, 2.056, 15.359], [6.213, 3.618, 15.706], [3.107, 3.618, 15.706], [6.213, 0.339, 16.379], [3.108, 0.339, 16.379], [6.214, 2.438, 17.003], [3.107, 2.438, 17.004], [4.66, 4.011, 17.371], [7.766, 4.012, 17.368], [4.66, 1.32, 18.238], [1.554, 1.319, 18.231], [6.215, 5.13, 18.602], [3.106, 5.13, 18.602], [6.202, 3.029, 19.219], [3.12, 3.028, 19.22]]}, "structure_relaxed_in_r2scan": {"lattice_angstrom": [[6.212, 0.0, 0.0], [3.106, 5.38, 0.0], [-3.106, -2.41, 35.192]], "species": ["B", "B", "V", "V", "V", "V", "B", "B", "V", "V", "B", "B", "V", "V", "B", "Al", "Al", "Al", "Al", "N", "N", "N", "N", "Al", "Al", "Al", "Al", "N", "N", "N", "N", "Al", "Al", "Al", "Al", "N", "N", "N", "N", "Al", "Al", "Al", "Al", "N", "N", "N", "N", "Al", "Al", "Al", "Al", "N", "N", "N", "N", "Al", "Al", "Al", "Al", "N", "N", "N", "N", "Al", "Al", "Al", "Al", "N", "N", "N", "N", "Al", "Al", "Al", "Al", "N", "N", "N", "N", "Al", "Al", "Al", "Al", "N", "N", "N", "N", "V", "V", "V", "V", "B", "B", "V", "V", "B", "B", "V", "V", "V", "V", "B", "B", "V", "V", "B", "B", "V", "V", "V", "V", "B", "B", "V", "V"], "cartesian_positions_angstrom": [[3.104, 3.315, -15.307], [6.213, 3.314, -15.306], [1.552, 1.775, -14.971], [4.656, 1.757, -14.973], [4.658, 4.462, -14.214], [7.763, 4.439, -14.099], [6.22, 0.66, -13.77], [3.097, 0.659, -13.771], [3.125, 2.721, -13.018], [6.19, 2.722, -13.016], [3.166, 4.821, -12.499], [6.149, 4.819, -12.501], [1.554, 0.953, -12.198], [4.658, 0.909, -12.198], [4.657, 4.047, -12.11], [7.766, 2.732, -10.33], [3.13, 5.302, -10.258], [6.187, 5.302, -10.257], [4.659, 2.78, -10.254], [4.658, 0.894, -9.796], [1.552, 0.888, -9.728], [3.079, 3.576, -9.574], [6.24, 3.576, -9.575], [4.659, 0.901, -7.809], [1.553, 0.906, -7.791], [3.094, 3.581, -7.721], [6.225, 3.581, -7.721], [6.208, 0.017, -7.188], [3.11, 0.017, -7.188], [4.659, 2.677, -7.171], [1.553, 2.672, -7.141], [-0.001, 0.008, -5.277], [7.765, 2.683, -5.256], [6.213, 5.388, -5.277], [4.659, 2.684, -5.27], [4.659, 0.896, -4.679], [6.21, 3.591, -4.687], [1.553, 0.892, -4.677], [3.108, 3.591, -4.687], [4.659, 0.897, -2.781], [6.212, 3.586, -2.781], [1.553, 0.897, -2.781], [3.106, 3.586, -2.781], [0.0, 0.0, -2.193], [7.765, 2.69, -2.193], [6.212, 5.38, -2.193], [4.659, 2.69, -2.193], [0.0, 0.0, -0.294], [7.765, 2.69, -0.294], [6.212, 5.38, -0.294], [4.659, 2.69, -0.294], [4.659, 0.897, 0.294], [6.212, 3.586, 0.294], [1.553, 0.897, 0.294], [3.106, 3.586, 0.294], [4.659, 0.897, 2.193], [6.212, 3.586, 2.193], [1.553, 0.897, 2.193], [3.106, 3.586, 2.193], [0.0, 0.0, 2.781], [7.765, 2.69, 2.781], [6.212, 5.38, 2.781], [4.659, 2.69, 2.781], [0.0, -0.001, 4.68], [7.765, 2.695, 4.684], [6.212, 5.378, 4.68], [4.659, 2.695, 4.684], [4.659, 0.9, 5.256], [6.212, 3.588, 5.283], [1.553, 0.899, 5.256], [3.106, 3.588, 5.283], [1.553, 0.901, 7.147], [4.659, 0.901, 7.147], [3.106, 3.589, 7.197], [6.212, 3.589, 7.197], [6.212, 0.02, 7.742], [3.106, 0.02, 7.742], [1.553, 2.678, 7.77], [4.659, 2.678, 7.77], [6.212, 0.041, 9.64], [3.107, 0.041, 9.64], [1.553, 2.611, 9.669], [4.659, 2.612, 9.669], [3.106, 3.631, 10.195], [6.212, 3.631, 10.195], [1.554, 0.848, 10.318], [4.66, 0.848, 10.319], [7.767, 4.165, 11.723], [4.659, 4.166, 11.723], [4.66, 1.188, 12.496], [1.556, 1.189, 12.498], [3.108, 5.113, 12.958], [6.213, 5.113, 12.958], [3.106, 3.002, 13.451], [6.212, 3.002, 13.45], [3.108, 0.947, 14.148], [6.213, 0.947, 14.148], [4.66, 4.741, 14.536], [7.765, 4.741, 14.538], [4.658, 2.052, 15.351], [1.553, 2.051, 15.353], [6.21, 3.603, 15.713], [3.107, 3.604, 15.713], [6.211, 0.326, 16.372], [3.107, 0.326, 16.372], [6.211, 2.423, 16.998], [3.107, 2.424, 16.998], [4.659, 3.988, 17.358], [7.765, 3.985, 17.355], [4.66, 1.294, 18.227], [1.554, 1.296, 18.215], [6.216, 5.108, 18.588], [3.101, 5.108, 18.587], [6.202, 3.01, 19.216], [3.116, 3.01, 19.216]]}}], "notes_on_the_results": {"notes": ["the search could add or remove atoms at the chemical potentials given, as if from a reservoir, and the interface energy includes what that gained; had the two crystals been their only source, with pure elements left over, the same cells would give 3.06 J/m², or less if those elements reacted in turn"]}, "run_times": ["structure search with the learned potential PET-MAD, 2 runs (115 atoms): 716 to 1,127 s each on 16 vCPUs (AMD EPYC).", "r²SCAN relaxation in our DFT code (115 atoms): 170 s on 16 vCPUs (AMD EPYC).", "r²SCAN single point in our DFT code (115 atoms): 377 s on 16 vCPUs (AMD EPYC)."]}